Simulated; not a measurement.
{"formula": "TmCo12B6", "space_group": "R-3m", "property": "orbital make-up of the electronic states", "method": {"name": "r²SCAN, with Löwdin's projections of the states", "program": "our DFT code", "known_error": "In our tests on 61 crystals, our DFT code and VASP agreed within 0.05 eV on a centre and 1 point on a share nine times in ten, but another choice of orbitals often changes a share by 10 to 60% of itself, and typically moves a centre by 0.1 eV, or by 0.3 for an early metal's d and 0.7 for a metal's p."}, "notes": ["Our DFT code projects the states on free atoms' orbitals, made orthogonal by Löwdin's method, and our own script averages over energy, so counts and shares are approximate.", "A shell's centre is the mean energy of the middle 80% of its filled states, over all its element's atoms, and its marks are the means around their 10% and 90% points. Its count includes its share of the bonds, so a formally empty shell has one too.", "Energies are from the Fermi level, and states are counted down to −12 eV, or −17 for Tm 5d and B 2p. A shell may have gaps between its marks, so its centre is a mean and needn't be a level. Weight in a distant band can pull a mark far out, and the centre too.", "Densities of states are of both spins, and are converged to about 5%, except beside narrow peaks and in dips. Those at the Fermi level are averaged over about 0.1 eV, so beside a steep edge they take in its tail.", "The rest of the states lies in shells that aren't named, such as most elements' outer s, or in no orbital, as between the atoms. Most metals' empty p shells aren't projected on, so their neighbours' counts and shares take in part of that weight.", "The d shell of Tm is wide enough to take in part of the neighbours' states, so its weight in the filled states and at the Fermi level can be too high.", "The remaining notes are on the crystal's structure and ground state.", "Tm is calculated as trivalent, with its 4f electrons held in the core, so their moment and levels are left out. Its PAW file is pslibrary's, regenerated with an added f projector that was set by agreement with VASP.", "r²SCAN puts the magnetic metals Cr, Fe and Co too low in energy beside many of their compounds, so one that has been made can seem unstable, most of all where that element is among its competing phases.", "r²SCAN can give a metal moments that are too large, or that the real one lacks, and can choose the wrong order."], "caution": "The crystal's structure or ground state is in some doubt; see the notes after the results.", "values": {"filled_shells": {"Tm 5d": {"electrons_per_atom": 2.0, "centre_eV": -3.09, "lower_mark_eV": -7.8, "upper_mark_eV": -0.7}, "Co 3d": {"electrons_per_atom": 7.8, "centre_eV": -2.35, "lower_mark_eV": -4.9, "upper_mark_eV": -0.5}, "B 2p": {"electrons_per_atom": 2.7, "centre_eV": -4.47, "lower_mark_eV": -6.9, "upper_mark_eV": -2.0}}, "states_at_the_fermi_level_per_eV_per_atom": 0.6, "mean_states_per_eV_per_atom_in_ranges_from_the_fermi_level": {"−1.5 to 0 eV": 1.19, "−0.3 to 0 eV": 0.81, "0 to 0.3 eV": 0.49, "0 to 1.5 eV": 0.6}, "shares_at_the_fermi_level_percent": {"Co 3d": 82, "B 2p": 9, "Tm 5d": 2, "the rest": 8}, "states_at_the_fermi_level_per_eV_per_atom_of_its_element": {"Tm 5d": 0.25, "Co 3d": 0.78, "B 2p": 0.16}}, "structure": {"cell": {"a": 9.322, "c": 7.335}, "sites": [["Tm", "3a", 0, 0, 0], ["Co", "18g", 0.3678, 0, 0.5], ["Co", "18h", 0.0903, 0.9097, 0.3657], ["B", "18h", 0.1499, 0.8501, 0.6185]], "relaxed_in": "r²SCAN", "starting_structure": "a calculated one from the Materials Project"}, "ground_state": {"method": "r²SCAN", "program": "our DFT code", "energy_above_hull_meV_per_atom": 32, "magnetic_order_without_4f_moments": "ferromagnetic", "kind_of_order_is_decided_in_this_method": false}, "notes_on_the_results": {"notes": ["Within 1.5 eV of the Fermi level the density of states, per eV and atom and averaged over about 0.1 eV, is highest (1.39) at −1.40 eV. Within 1.5 eV of the Fermi level it is lowest (0.41) at the upper end of that range.", "The remaining notes are on the crystal's structure and ground state.", "The magnetic order is undecided, since the lowest states are too close to rank with confidence."]}, "run_times": {"this_property": ["Our DFT code, r²SCAN single point with density of states (19 atoms, 7×7×7 k-mesh, 12×12×12 k-mesh for the density of states, spin-polarised): 88 s on 16 vCPUs (AMD EPYC)."]}}